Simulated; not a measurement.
{"property": "capture of carriers at a defect's level", "host": "monoclinic HfO₂", "formula": "HfO2", "space_group": "P2_1/c", "defect": "N on a site of O next to Ti on a site of Hf", "symbol": "N_O–Ti_Hf", "level": "(-2/-3)", "lies_on": "site 1 of O's 2 kinds (4 Hf at a mean 2.20 Å in the crystal)", "series": ["Capture at the levels of N_O–Ti_Hf in monoclinic HfO₂", "Capture at the (-2/-3) level of N_O in monoclinic HfO₂, alone and with a neighbouring defect", "Capture at the (-2/-3) level of Ti_Hf in monoclinic HfO₂, alone and with a neighbouring defect"], "method": "Every value is calculated by DFT, and not measured, in our plane-wave PAW DFT code. Each is under its method's name: the screened hybrid HSE06; DD-r²SCAN, which is r²SCAN with a share of 1/ε∞ = 0.22 of unscreened exact exchange; the middle-range hybrid HISS; or plain r²SCAN, whose gap is too narrow. The cell has 144 sites, on r²SCAN's lattice, with one mean-value k-point and smooth cutoffs centred on 510 eV (HSE06 and HISS) and 540 eV (DD-r²SCAN and r²SCAN). Each charge's start came from a search of many sites, shapes and spins in r²SCAN and HSE06, on an earlier build. HSE06 relaxed those starts. To find two states that a downhill path joins, one charge's structure is then given the other charge and relaxed. Each method relaxed both states at those spins, and followed each along the line through the minima, with closed shells kept unpolarised. Lower electronic states were searched for at both minima's structures, and not at the other points. The points take a looser SCF tolerance than the default, which moved a test's energy by under 0.2 meV. Where the carrier leaves its orbital on the defect, the difference of the two curves is extended as a straight line. Levels have Kumagai and Oba's correction (Phys. Rev. B 89, 195205), and count from that method's own band edges. The ions beyond the cell are added, as a second vibration that a point charge displaces, to the relaxation energies, Huang–Rhys factors, light, barriers and cross-sections. Cross-sections follow Alkauskas, Yan and Van de Walle (Phys. Rev. B 90, 075202), on each method's anharmonic curves. All take HSE06's electron–phonon coupling with the bands within 26 meV of the edge, uncorrected for the cell's charge, and a point charge's Sommerfeld factor at HSE06's harmonic mean mass. That analysis is by our own code. There is no spin–orbit coupling, dispersion term, vibrational entropy or narrowing of the gap by vibrations.", "lab_check": {"result": "This kind missed most of the marks that were set before it was compared with measurements. Only its levels passed. The figures are HSE06's, mostly for Si, Ge and GaN, and no gate oxide or silicon nitride was checked.", "levels": "Passed in HSE06 and DD-r²SCAN, and missed in the other two. 55 of 57 were found, and missed by 0.13 eV on average (10% of the gap), and by up to 0.67. DD-r²SCAN's missed by 0.13, HISS's by 0.18 and r²SCAN's by 0.28. Differences within a host missed by 0.14 eV, which is 90% of their mean size, though those over 0.2 eV had the right sign in 93% of pairs. The only three in oxides (Ga₂O₃ and ZnO) were all about 0.4 eV too shallow (34 to 71% of their depth). HSE06's gaps of GaN and AlN are 8% too narrow, and the other hybrids' 5 to 16% too wide. Oxides' gaps may be further off.", "relaxation_energies": "Missed. 20 were too large by 0.17 eV on average (53% of the measured mean), as an offset and not a factor, and the other hybrids' were larger still. In GaN about 0.07 eV of that comes from how the measured ones are defined. Changes within a host were good to 28%, and those over 0.1 eV had the right sign in 96% of pairs. Ten phonon energies were 37% too low, largely as they leave out the ions beyond the cell.", "light": "Missed. All 16 energies were too low, by 0.45 eV on average (17%; DD-r²SCAN's missed by 12% and HISS's by 11%) and by up to 1.3 in ZnO, though changes over 0.2 eV within a host all had the right sign. Ten widths in GaN were within 11% on average, but their order was unreliable.", "cross_sections": "Missed badly. 30 of 44 got a value. The 16 that release under three times their relaxation energy were off by a median factor of 10, and by up to 10⁵. The other 14 were off by a median factor of about 6,000, and by up to 10¹⁰ or more, nearly all too low, as were all 7 at attractive centres.", "barriers": "Missed. The cross-sections' own had a value for only 11, which missed by 0.02 eV on average, or as much as their size. Of the 16 classical barriers on the curves, 8 were under 0.1 eV, and the rest were 0.12 to 2.3 eV. So a high barrier or a small cross-section here doesn't show that the real capture is slow."}, "known_error": "A random sample, of 69 levels of 25 defects, was repeated in HSE06 in a cell about twice as large, at one k-point. In gaps over 2 eV the levels moved by 0.3% of the gap on average, the relaxation energies by 1.5% of their mean and the barriers by 5% of theirs. In narrower gaps those were 1.3%, 7% and 27%, the last mostly in a few cases. Cross-sections typically moved under twofold, but at worst by over 10⁵ (in Ge). By the later, fuller set of those repeats, about one in nine distances between the minima, and one in seven Huang–Rhys factors, moved by 10% or more. Searching 26 crossings in all coordinates changed their barriers by about 20% of their mean, and lowered 5 by over 0.1 eV. In a small cell, VASP's HSE06 repeated 172 sums of the two relaxation energies to 0.3% of their mean in the wider gaps, and to 0.5% in the narrower. In one more it ended in another electronic state, and was 55% higher. A barrier that rests on an extended curve is rough. Searching 61 defects again, with three times the random moves, found a lower state at 7 of their 183 stable charges (4%).", "definitions": "Q is the mass-weighted distance along the straight line from the higher charge's minimum (x = 0) to the lower's (x = 1). A charge's relaxation energy is its energy at the other's structure above its own minimum. Its phonon energy is from the cell's curvature along Q about that minimum, and its Huang–Rhys factor counts the phonons in its relaxation. A barrier on the curves is the least classical energy at which the two states meet, with the carrier at its band's edge. Tunnelling or a crossing off the line can make a real activation energy far lower, and a repulsive centre's field adds to it. Marcus's is (released − λ)²/4λ, for the mean relaxation energy λ, where the two are within twofold. A capture is inverted if it releases more than the final charge's relaxation energy. Light's energies are vertical ones, between the level and that band's edge. They're given where they lie in the gap and both charges keep the carrier on the defect, and don't show that it glows. A width is at half height, for a Gaussian. It takes one vibration along the line for all those in the cell, and so is narrower than they would give wherever soft and stiff ones both take part. A cross-section is for direct capture by many phonons alone, into one final structure, and is the coefficient over √(3kT/m), with the density-of-states mass. It leaves out capture through excited or hydrogen-like states, other vibrations, Auger capture and light, so a real one can be far larger. The carrier is taken to be in its band, though many oxides trap holes by themselves. A host's atom between the sites, with an empty site beside it, has sometimes just swung aside by about 1 Å, with its bonds whole. A small v is a vacancy.", "notes_with_values_in_HSE06_unless_they_name_another_method": ["In this host HSE06 traps a hole with no defect, about 0.11 eV from its band's edge. So a defect binds one only by as much as its level is deeper than that.", "Some of these results are doubtful; see the notes after them."], "band_gap_eV": {"HSE06": 5.72, "DD-r²SCAN": 6.58, "HISS": 6.58, "r²SCAN": 4.59}, "level_above_valence_band_eV": {"HSE06": 5.62, "DD-r²SCAN": 5.99, "HISS": 6.22, "r²SCAN": 4.71}, "distance_between_the_minima_u½Å": {"HSE06": 1.37, "DD-r²SCAN": 1.37, "HISS": 1.4, "r²SCAN": 1.18}, "longest_move_of_an_atom_Å": {"HSE06": 0.12, "DD-r²SCAN": 0.11, "HISS": 0.12, "r²SCAN": 0.09}, "part_of_each_relaxation_energy_from_ions_beyond_the_cell_eV": 0.28, "states": [{"charge": -2, "net_spin_μB": 1, "structure_in_HSE06": "One Ti lies on a 7-fold site of Hf, with 6 O at 2.06 to 2.35 Å and 1 N at 2.15 Å. One N lies on a 4-fold site of O, with 3 Hf at 2.08 to 2.14 Å, 1 Ti at 2.15 Å and 2 O at 2.59 to 2.63 Å. Those two atoms are 2.15 Å apart.", "relaxation_energy_eV": {"HSE06": 0.85, "DD-r²SCAN": 0.9, "HISS": 0.97, "r²SCAN": 0.67}, "phonon_energy_meV": {"HSE06": 51, "DD-r²SCAN": 54, "HISS": 56, "r²SCAN": 48}, "Huang_Rhys_factor": {"HSE06": 14.0, "DD-r²SCAN": 15.0, "HISS": 16.0, "r²SCAN": 11.0}}, {"charge": -3, "net_spin_μB": 2, "structure_in_HSE06": "One Ti lies on a 7-fold site of Hf, with 6 O at 2.16 to 2.34 Å and 1 N at 2.23 Å. One N lies on a 4-fold site of O, with 3 Hf at 2.04 to 2.11 Å, 1 Ti at 2.23 Å and 2 O at 2.58 to 2.60 Å. Those two atoms are 2.23 Å apart.", "relaxation_is_a_rough_one_from_an_extended_curve_in": "r²SCAN", "relaxation_energy_eV": {"HSE06": 0.76, "DD-r²SCAN": 0.83, "HISS": 0.92, "r²SCAN": 0.54}, "phonon_energy_meV": {"HSE06": 47, "DD-r²SCAN": 50, "HISS": 52, "r²SCAN": 42}, "Huang_Rhys_factor": {"HSE06": 13.0, "DD-r²SCAN": 14.0, "HISS": 16.0, "r²SCAN": 9.7}}], "electron_capture": {"reaction": "N_O–Ti_Hf(-2) + e⁻ → N_O–Ti_Hf(-3)", "centre": "repulsive", "energy_released_eV": {"HSE06": 0.1, "DD-r²SCAN": 0.59, "HISS": 0.36, "r²SCAN": -0.13}, "barrier_on_the_curves_eV": {"DD-r²SCAN": 0.02, "HISS": 0.09}, "Marcus's_barrier_eV": {"HSE06": 0.15, "DD-r²SCAN": 0.02, "HISS": 0.09, "r²SCAN": 0.22}, "absorbed_light_that_frees_the_carrier_eV": {"HSE06": 0.95, "DD-r²SCAN": 1.49, "HISS": 1.33, "r²SCAN": 0.54}, "doubts_on_the_cross_section": "With the coupling at N_O–Ti_Hf(-2) instead, HSE06 gives 8.5e-20 cm².", "direct_multiphonon_cross_section_at_300_K_cm²": {"HSE06": 5.9e-21, "DD-r²SCAN": 9.3e-19, "HISS": 7.5e-20, "r²SCAN": 1.6e-22}, "its_range_among_the_hybrids_in_decades": 2.2, "in_HSE06": {"coupling_eV_per_u½Å": 0.046, "coupling_taken_at": "N_O–Ti_Hf(-3)", "Sommerfeld_factor_at_300_K": 0.00016, "coefficient_at_300_K_cm³_per_s": 5.5e-14, "cross_section_cm²": {"150 K": 7.7e-23, "450 K": 6.2e-20}, "its_activation_energy_near_300_K_eV": 0.16}}, "hole_capture": {"reaction": "N_O–Ti_Hf(-3) + h⁺ → N_O–Ti_Hf(-2)", "centre": "attractive", "energy_released_eV": {"HSE06": 5.62, "DD-r²SCAN": 5.99, "HISS": 6.22, "r²SCAN": 4.71}, "barrier_rests_on_an_extended_curve_in": "HSE06 and r²SCAN", "barrier_on_the_curves_eV": {"HSE06": "over 2.5", "DD-r²SCAN": "over 2.5", "HISS": "over 2.5", "r²SCAN": "over 2.5"}, "Marcus's_barrier_eV": {"HSE06": "over 2.5", "DD-r²SCAN": "over 2.5", "HISS": "over 2.5", "r²SCAN": "over 2.5"}, "emitted_light_eV": {"HSE06": 4.77, "DD-r²SCAN": 5.09, "HISS": 5.24, "r²SCAN": 4.04}, "its_width_at_0_K_eV": {"HSE06": 0.54, "DD-r²SCAN": 0.56, "HISS": 0.58, "r²SCAN": 0.5}, "doubts_on_the_cross_section": "In HSE06 the capture releases over three times its relaxation energy, where one vibration gives far too little, and other routes usually take over. An attractive centre often captures much faster through its hydrogen-like states.", "direct_multiphonon_cross_section_at_300_K_cm²": {"HSE06": "under 1e-24", "DD-r²SCAN": "under 1e-24", "HISS": "under 1e-24", "r²SCAN": "under 1e-24"}, "in_HSE06": {"coupling_eV_per_u½Å": 0.014, "coupling_taken_at": "N_O–Ti_Hf(-2)", "Sommerfeld_factor_at_300_K": 45.0}}, "agreement_between_methods": {"the_level_lies": {"in the gap's upper half": "HSE06, DD-r²SCAN and HISS", "outside the gap": "r²SCAN"}, "the_lower_barrier_on_the_curves_is": {"the electron's": "HSE06, DD-r²SCAN, HISS and r²SCAN"}, "the_electron's_capture_is": {"not inverted": "HSE06, DD-r²SCAN, HISS and r²SCAN"}, "the_hole's_capture_is": {"inverted": "HSE06, DD-r²SCAN, HISS and r²SCAN"}, "range_of_λ_among_the_hybrids_as_percent_of_its_mean": 16}, "atoms_in_HSE06": {"orbital_that_takes_the_carrier": "By Löwdin's projections at x = 0.5 and one k-point, which can make like atoms differ, it has 78% on Ti1 (mostly d), and 2% on the half of the atoms that is furthest from the defect.", "bonds_and_near_distances_that_change_most_Å_from_-2_to_-3": ["O1–Ti1 2.057 → 2.159", "O2–Ti1 2.089 → 2.182", "Ti1–N1 2.147 → 2.228", "O3–Ti1 2.100 → 2.172", "O4–Ti1 2.183 → 2.253", "O5–Ti1 2.194 → 2.261"], "columns": "atom | place at x = 0, in Å from the defect's middle | move to x = 1, in Å | moments at x = 0 and 1, in μB | Bader charges likewise", "nearest_atoms": ["Ti1 | 0.52 -0.76 -0.56 | -0.06 -0.03 -0.03 | 0.87 1.54 | 2.08 1.67", "N1 | -0.52 0.76 0.56 | -0.05 0.06 0.02 | 0.01 0.03 | -1.76 -1.78", "O1 | 2.27 0.30 -0.34 | 0.04 -0.01 0.00 | 0.02 0.02 | -1.34 -1.35", "Hf1 | 0.10 2.18 1.94 | -0.01 0.01 0.00 | 0.01 0.01 | 2.70 2.68", "O2 | 1.29 -1.47 1.25 | 0.02 -0.04 0.04 | 0.00 0.01 | -1.34 -1.35", "Hf2 | -2.04 -0.34 1.50 | 0.01 0.01 -0.01 | 0.01 0.03 | 2.71 2.69", "O3 | 1.71 -2.29 -1.36 | 0.03 -0.06 -0.02 | 0.01 0.03 | -1.35 -1.35", "Hf3 | -1.59 1.72 -1.02 | 0.00 0.00 0.00 | 0.01 0.04 | 2.71 2.69", "O4 | -0.07 0.66 -2.10 | -0.03 0.06 -0.05 | 0.01 0.03 | -1.40 -1.41", "O5 | -1.06 -1.96 0.38 | -0.10 -0.04 0.06 | 0.01 0.03 | -1.40 -1.42", "O6 | -0.63 -1.87 -2.28 | -0.04 -0.03 -0.03 | 0.01 0.02 | -1.40 -1.42", "O7 | -2.91 0.30 -0.34 | -0.02 0.01 0.01 | 0.00 0.01 | -1.36 -1.36", "O8 | -1.03 3.32 0.33 | -0.01 0.04 -0.01 | 0.00 0.00 | -1.41 -1.41", "O9 | -0.97 0.68 3.22 | 0.00 0.00 0.01 | 0.00 0.00 | -1.41 -1.41"]}, "curves_in_HSE06": {"columns": "x | Q in u½Å | the cell's energy in eV above its own minimum, of N_O–Ti_Hf(-2) | of N_O–Ti_Hf(-3). Brackets mark a point that the curve leaves out, as one charge's electrons are changing their state there or before it, and a dash one that wasn't obtained.", "points": ["-2.04 | -2.80 | 2.587 | –", "-1.51 | -2.07 | 1.405 | –", "-1.00 | -1.37 | 0.607 | –", "-0.49 | -0.67 | 0.144 | (0.729)", "0.00 | 0.00 | 0.000 | 0.473", "0.25 | 0.34 | 0.036 | 0.272", "0.50 | 0.68 | 0.143 | 0.122", "0.75 | 1.03 | 0.320 | 0.031", "1.00 | 1.37 | 0.563 | 0.000", "1.54 | 2.10 | 1.300 | 0.141", "2.10 | 2.87 | 2.386 | 0.598", "2.69 | 3.68 | 3.816 | 1.396", "3.31 | 4.53 | (5.652) | 2.594"]}, "host_crystal": {"primitive_cell_Å": ["5.1136 0.0000 -0.0068", "0.0000 5.1816 0.0000", "-0.8647 0.0000 5.2237"], "supercell_matrix": [[-1, 2, -1], [1, 2, 1], [2, -1, -1]], "nearest_image_Å": 12.4, "means_over_directions_in_r²SCAN": {"optical_permittivity": 4.55, "static_permittivity": 17.6, "mean_longitudinal_optical_phonon_meV": 83}, "masses_of_one_band_and_valley_in_HSE06": {"electron": {"density_of_states": 1.6, "harmonic_mean": 1.3}, "hole": {"density_of_states": 3.1, "harmonic_mean": 2.7}}}, "notes_on_the_results": {"notes_with_values_in_HSE06_unless_they_name_another_method": ["In the search for starts this pair at -2 and -3 lay above its separated parts at every Fermi level, so there it isn't bound, and would last only while they can't move.", "In r²SCAN the level lies outside the gap, so one of the two charges would give up its carrier to a band."]}, "run_times": ["HSE06 relaxation and search for lower electronic states in our DFT code, 3 runs (144 atoms): 38 to 65 s each on one H100.", "HSE06 in our DFT code: both charges' relaxations, the points of both curves, and the searches for lower electronic states (144 atoms): 395 s on one H100.", "HSE06 relaxation of the perfect supercell, and band edges in the primitive cell, in our DFT code (144 atoms): 19 s on one H200.", "HSE06 electron–phonon couplings with the band edges in our DFT code (144 atoms): 288 s on one H100.", "DD-r²SCAN in our DFT code: both charges' relaxations, the points of both curves, and the searches for lower electronic states (144 atoms): 505 s on one H100.", "DD-r²SCAN relaxation of the perfect supercell, and band edges in the primitive cell, in our DFT code (144 atoms): 17 s on one H200.", "HISS in our DFT code: both charges' relaxations, the points of both curves, and the searches for lower electronic states (144 atoms): 620 s on one H100.", "HISS relaxation of the perfect supercell, and band edges in the primitive cell, in our DFT code (144 atoms): 49 s on one H200.", "r²SCAN in our DFT code: both charges' relaxations, the points of both curves, and the searches for lower electronic states (144 atoms): 1,975 s on 32 vCPUs (AMD EPYC 9755).", "r²SCAN relaxation of the perfect supercell, and band edges in the primitive cell, in our DFT code (144 atoms): 20 s on 32 vCPUs (AMD EPYC)."]}